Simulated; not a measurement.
{"film": "fluorosilicate glass (SiOF) with 7% F", "guest": "In", "charge": "+1", "method": "Plane-wave PAW DFT in our DFT code, at Γ, in fixed periodic cells with one added atom of the guest. Many starts were proposed by a learned potential, and r²SCAN found every structure here, with a cutoff of 330 eV, coarse grids and a held total spin. Energies are single points at those structures, with a free spin and the program's search for lower electronic states, in r²SCAN, r²SCAN+rVV10 and PBEsol at 570 eV, and in HSE06 and DD-PBE0 at 510 eV. (The cutoffs are smooth, and the program's warnings quote their upper ends, 10% higher.) Another method may prefer another site, spin or path than r²SCAN's. DD-PBE0 is PBE0 with 1/ε∞ of exact exchange, here 0.48. A full shell with a wide gap was tested for a magnetic state only in r²SCAN. There is no spin–orbit coupling, and no thermal or zero-point term. A cell's highest filled and lowest empty Kohn–Sham levels are given where they lie at the guest, shifted for its images, which can put them outside the gap.", "cells": "The film is modelled by 5 periodic cells, with no surface, which were chosen from 12 for a low energy and a wide gap. Each was built from chosen groups, with no dangling bond, by Wooten, Winer and Weaire's bond switching on our own rough springs, at a chosen 2.1 g/cm³, so its chemistry is assumed, and a deposited film has more defects. The learned potential PET-MAD-S 1.6 then relaxed each, with or without a brief anneal, and kept whichever of 50 or more local disturbances lowered it, and r²SCAN+rVV10 relaxed it to zero stress. This record uses 3 of them.", "check_against_measurements": "This film and charge haven't been checked. In the method's main check, which it missed, singly charged ions' barriers in SiO₂ and As₂Se₃ were about a quarter too low. Six looser comparisons were from 56% too low to 31% too high, and four disputed or doubtful measurements were missed by factors of 2 to 9.", "known_errors": "Cells' barriers scatter by a median 21% of their mean. A missed chain leaves a barrier too high, and a missed site too low. Searched twice as hard from another seed, 11 barriers under 2.8 eV moved by a mean of 7% (37% at worst). Higher ones are usually too high: 11 moved by a mean of 12% (39% at worst), mostly downwards. The RPA, at r²SCAN's structures, differed from 113 full shells' barriers by a mean of 4%, and VASP's r²SCAN from 14 barriers by 1%. In cells four times as large, 9 barriers at charge +1 moved by a mean of 1.4%, and 3 other saddles weren't found again. Real films have rarer and deeper traps, and other defects, than a few small cells do.", "film_alone": {"atoms_in_a_cell": {"Si": 36, "F": 8, "O": 68}, "density_g_per_cm3": 2.2, "r²SCAN_permittivity_at_Γ_as_a_median_of_three_cells": {"static": 3.58, "optical": 2.07}, "gap_at_Γ_eV": {"r²SCAN": 6.57, "r²SCAN+rVV10": 6.45, "PBEsol": 5.86, "HSE06": 7.68, "DD-PBE0": 10.86}}, "definitions": "A cell's barrier is the highest top on the lowest chain of hops found that takes the guest from its lowest site to a site at least 10 Å away, and counts from the lowest site. The search, in r²SCAN, pulled the guest from the low sites in many directions, ran elastic bands between some of them, converged the saddles that mattered, and relaxed to both sides of each. The other methods were run only at the first site and r²SCAN's one or two highest tops, so they can miss their own highest. It's that atom's own barrier, with no field and no other defect. The charge is the whole cell's, and the barrier has no correction for its images. The film's strain energy is that of its atoms as they stand, with the guest taken away, over the untouched film. Its lasting change compares the last site with the first, each emptied and relaxed. Two of the film's atoms count as bonded up to 0.33 Å over their covalent radii's sum, unless both are Si, Ge, B or P and they share two or more N, O or C neighbours. A bond is listed as broken or made only if their distance also changes by over 0.5 Å, and a metal's contacts with metals, Si or Ge aren't listed.", "this_charge's_mean_energy_over_the_stablest_at_mid-gap_eV": {"r²SCAN": 0.0, "HSE06": 0.0}, "mean_barrier_eV": {"r²SCAN": 1.1, "r²SCAN+rVV10": 1.07, "PBEsol": 0.94, "HSE06": 1.2, "DD-PBE0": 1.21}, "methods_spread_percent_of_r²SCAN's": 25, "methods_agree_on_the_cells'_order": true, "rates": {"about": "log₁₀ of the rate a second of such a move, from each method's mean barrier, with an assumed prefactor of 10¹³ a second, no field, and the film and the charge unchanged. An error of 0.2 eV is 1.5 powers of ten at 400 °C.", "100 °C": {"r²SCAN": -1.9, "r²SCAN+rVV10": -1.5, "PBEsol": 0.3, "HSE06": -3.2, "DD-PBE0": -3.3, "r²SCAN's_slowest_and_fastest_cells": [-3.2, -0.5]}, "400 °C": {"r²SCAN": 4.8, "r²SCAN+rVV10": 5.0, "PBEsol": 6.0, "HSE06": 4.0, "DD-PBE0": 3.9, "r²SCAN's_slowest_and_fastest_cells": [4.0, 5.5]}}, "by_cell": {"cell 1": {"search": "145 pulls and 5 bands met 16 sites and 9 converged saddles, in 4,228 force calls, until nothing was left to try.", "barrier_eV": {"r²SCAN": 1.2, "r²SCAN+rVV10": 1.16, "PBEsol": 1.02, "HSE06": 1.34, "DD-PBE0": 1.32}, "r²SCAN": {"lowest_site": {"film's_bonds_changed": "none", "neighbours_Å": "none (the nearest is F at 2.74)", "guest's_Bader_charge_e": 0.96, "cell's_moment_μB": 0, "lowest_empty_level": {"over_the_film's_valence_edge_eV": 4.76, "share_on_the_guest": 0.62}, "film's_strain_energy_eV": 0.22, "atoms_within_3.6_Å_of_the_guest_xyz": "F 0.47 0.33 -2.68; F -0.05 2.73 -0.58; O -0.55 -2.79 -0.24; O -1.96 -1.31 -1.83; O -2.32 0.22 2.14; O -0.96 -1.94 2.74; O 3.18 1.34 -0.99"}, "highest_top": {"distance_from_the_lowest_site_Å": 4.1, "film's_bonds_changed_since_then": "none", "neighbours_Å": "F 2.51, O 2.56", "guest's_Bader_charge_e": 0.95, "cell's_moment_μB": 0, "highest_filled_level": {"over_the_film's_valence_edge_eV": 0.07, "share_on_the_guest": 0.6}, "lowest_empty_level": {"over_the_film's_valence_edge_eV": 4.96, "share_on_the_guest": 0.58}, "film's_strain_energy_eV": 0.94, "atoms_within_3.6_Å_of_the_guest_xyz": "F 0.57 -1.09 -2.19; O 0.85 1.83 1.57; F 1.80 1.35 -1.61; O -2.82 -0.06 0.37; O -1.82 -2.45 0.01; O -1.71 -1.33 2.34; F 2.50 -0.08 2.00; Si -2.65 -1.53 1.04; Si 2.43 1.48 1.78; O -1.86 -0.76 -2.94; Si -0.61 -1.74 -3.06"}, "hops": [{"top_eV": 1.2, "neighbours_at_the_top_Å": "F 2.51, O 2.56", "next_site_eV": 0.2, "neighbours_there_Å": "O 2.65", "guest_moves_Å": 7.2, "film's_largest_move_Å": 0.2}, {"top_eV": 0.45, "neighbours_at_the_top_Å": "O 2.67", "next_site_eV": 0.25, "neighbours_there_Å": "none (the nearest is F at 2.70)", "guest_moves_Å": 4.7, "film's_largest_move_Å": 0.2}], "film's_bonds_changed_at_the_end": "none", "lasting_change_in_the_film_eV": 0.0}}, "cell 2": {"search": "126 pulls and 0 bands met 16 sites and 4 converged saddles, in 2,572 force calls, until nothing was left to try.", "barrier_eV": {"r²SCAN": 1.1, "r²SCAN+rVV10": 1.08, "PBEsol": 0.93, "HSE06": 1.17, "DD-PBE0": 1.22}, "r²SCAN": {"lowest_site": {"film's_bonds_changed": "none", "neighbours_Å": "none (the nearest is F at 2.74)", "guest's_Bader_charge_e": 0.95, "cell's_moment_μB": 0, "highest_filled_level": {"over_the_film's_valence_edge_eV": -0.62, "share_on_the_guest": 0.62}, "lowest_empty_level": {"over_the_film's_valence_edge_eV": 5.03, "share_on_the_guest": 0.59}, "film's_strain_energy_eV": 0.22, "atoms_within_3.6_Å_of_the_guest_xyz": "F 0.27 -1.13 2.48; F 2.18 -1.62 0.57; O -1.18 -2.53 -0.40; O -1.37 2.34 1.24; O -3.26 0.18 0.10; O -0.24 -1.81 -2.73; Si -0.42 -3.06 -1.76"}, "highest_top": {"distance_from_the_lowest_site_Å": 5.1, "film's_bonds_changed_since_then": "none", "neighbours_Å": "O 2.55, O 2.65", "guest's_Bader_charge_e": 0.92, "cell's_moment_μB": 0, "highest_filled_level": {"over_the_film's_valence_edge_eV": 0.06, "share_on_the_guest": 0.59}, "lowest_empty_level": {"over_the_film's_valence_edge_eV": 4.86, "share_on_the_guest": 0.61}, "film's_strain_energy_eV": 0.69, "atoms_within_3.6_Å_of_the_guest_xyz": "O -0.71 -0.17 2.45; O 1.14 -0.73 -2.28; F 2.64 -0.46 -0.28; O -1.98 1.57 1.09; Si -2.22 0.34 2.11; O -1.20 2.72 -1.11; Si 2.62 -0.23 -1.86; O -2.97 -0.87 1.34; O -0.15 -2.66 2.15; Si -2.51 2.37 -0.22; Si -0.20 -1.50 3.26"}, "hops": [{"top_eV": 1.1, "neighbours_at_the_top_Å": "O 2.55, O 2.65", "next_site_eV": 0.42, "neighbours_there_Å": "O 2.67", "guest_moves_Å": 8.9, "film's_largest_move_Å": 0.1, "lesser_sites_passed": 2}, {"top_eV": 0.83, "neighbours_at_the_top_Å": "O 2.59", "next_site_eV": 0.2, "neighbours_there_Å": "none (the nearest is O at 2.77)", "guest_moves_Å": 5.2, "film's_largest_move_Å": 0.2}], "film's_bonds_changed_at_the_end": "none", "lasting_change_in_the_film_eV": 0.0}}, "cell 3": {"search": "209 pulls and 2 bands met 16 sites and 8 converged saddles, in 4,960 force calls, of which the last 3,739 gained little or nothing.", "barrier_eV": {"r²SCAN": 1.0, "r²SCAN+rVV10": 0.98, "PBEsol": 0.89, "HSE06": 1.1, "DD-PBE0": 1.1}, "r²SCAN": {"lowest_site": {"film's_bonds_changed": "none", "neighbours_Å": "none (the nearest is O at 2.71)", "guest's_Bader_charge_e": 0.93, "cell's_moment_μB": 0, "highest_filled_level": {"over_the_film's_valence_edge_eV": -0.38, "share_on_the_guest": 0.59}, "lowest_empty_level": {"over_the_film's_valence_edge_eV": 4.82, "share_on_the_guest": 0.6}, "film's_strain_energy_eV": 0.25, "atoms_within_3.6_Å_of_the_guest_xyz": "O 1.10 -1.33 2.08; O 1.12 -0.06 -2.51; O -2.51 0.96 -1.42; O 1.77 -2.50 -0.07; O -0.96 1.84 2.29; O 0.95 3.09 0.86; O -2.31 -1.68 -1.84; O 3.29 0.56 -1.06; Si -2.54 -0.24 -2.53; Si 2.05 -2.53 1.52"}, "highest_top": {"distance_from_the_lowest_site_Å": 12.8, "film's_bonds_changed_since_then": "none", "neighbours_Å": "F 2.49, F 2.53, O 2.61", "guest's_Bader_charge_e": 0.94, "cell's_moment_μB": 0, "highest_filled_level": {"over_the_film's_valence_edge_eV": 0.32, "share_on_the_guest": 0.6}, "lowest_empty_level": {"over_the_film's_valence_edge_eV": 5.13, "share_on_the_guest": 0.5}, "film's_strain_energy_eV": 0.8, "atoms_within_3.6_Å_of_the_guest_xyz": "F -1.04 0.66 -2.17; F -1.06 -0.40 2.26; O 0.91 -1.82 -1.64; O -1.39 -2.34 -0.57; O 2.11 1.67 0.83; O 2.70 0.02 -1.08; Si -0.36 -2.86 -1.71; O 0.69 1.45 2.97; Si 2.52 -1.48 -1.71; Si -2.35 1.53 -1.96; Si 1.33 2.52 1.96; O -3.19 -1.10 0.80; Si 3.36 0.96 0.09; Si -0.61 0.61 3.41; O -3.36 0.77 -0.96"}, "hops": [{"top_eV": 0.21, "neighbours_at_the_top_Å": "none (the nearest is F at 2.80)", "next_site_eV": -0.01, "neighbours_there_Å": "none (the nearest is O at 2.69)", "guest_moves_Å": 5.0, "film's_largest_move_Å": 0.2}, {"top_eV": 0.89, "neighbours_at_the_top_Å": "O 2.54, O 2.58", "next_site_eV": 0.68, "neighbours_there_Å": "F 2.55, O 2.56", "guest_moves_Å": 6.0, "film's_largest_move_Å": 0.5, "lesser_sites_passed": 1}, {"top_eV": 1.0, "top_is": "a site with next to no barrier beside it", "neighbours_at_the_top_Å": "F 2.49, F 2.53, O 2.61", "next_site_eV": 0.04, "neighbours_there_Å": "none (the nearest is O at 2.84)", "guest_moves_Å": 6.0, "film's_largest_move_Å": 0.5, "lesser_sites_passed": 2}], "film's_bonds_changed_at_the_end": "none", "lasting_change_in_the_film_eV": 0.0}}}, "run_times": ["further relaxations at one charge, in r²SCAN at the searches' cutoff, in our DFT code, 3 runs (113 atoms): 670 to 1,281 s each on 8 vCPUs (AMD EPYC, Intel Xeon).", "a stretch of the search for hops, in r²SCAN at the searches' cutoff, in our DFT code, 6 runs (113 atoms): 826 to 7,543 s each on 16 vCPUs (AMD EPYC, Intel Xeon).", "single points in r²SCAN, with the search for lower states, in our DFT code, 6 runs (112 to 113 atoms): 81 to 721 s each on 8 vCPUs (AMD EPYC, Intel Xeon).", "single points in r²SCAN, then r²SCAN+rVV10, then PBEsol, with the search for lower states, in our DFT code, 7 runs (113 atoms): 68 to 291 s each on 8 vCPUs (AMD EPYC, Intel Xeon).", "single points in HSE06, then DD-PBE0, with the search for lower states, in our DFT code, 7 runs (113 atoms): 137 to 346 s each on 16 vCPUs (AMD EPYC, Intel Xeon).", "relaxations of the film with the guest taken out, in r²SCAN at the searches' cutoff, in our DFT code, 3 runs (112 atoms): 133 to 187 s each on 4 vCPUs (Intel Xeon)."]}